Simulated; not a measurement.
{"formula": "Zn(H2PO2)2", "space_group": "Pmma", "property": "infrared spectrum", "method": {"name": "r²SCAN+rVV10, from the harmonic vibrations at Γ and the Born charges, with the response to a field in r²SCAN", "program": "dft", "known_error": "In our tests of r²SCAN on 200 measured infrared and Raman lines of 41 crystals, half of the frequencies were within 1.6% and nine in ten within 7%, soft ones worst, but no intensity was compared with a measurement."}, "notes": ["By symmetry, the optical modes are 10Ag + 4B1g + 8B2g + 8B3g, seen in Raman spectra alone; 11B1u + 8B2u + 9B3u, seen in infrared spectra alone; and 5Au, seen in neither.", "Only a few kinds of bond are examined in naming a mode's motion, so it may also stretch others.", "The lines are at their harmonic, transverse frequencies. Stability away from Γ wasn't calculated. Intensities are areas, averaged over directions and for a mole of the formula as it's written. A relative one has the largest as 100, and is null where symmetry forbids the line. Brackets give the direction of the field that is absorbed. Only the main shares of the kinetic energy are given.", "The remaining notes are on the crystal's structure and ground state.", "The gap in r²SCAN+rVV10 is typically 20 to 30% too narrow, by our tests."], "values": {"infrared_active_lines": 28, "strongest_line_cm-1": 1115, "its_intensity_km_per_mol": 923, "total_intensity_km_per_mol": 4426, "highest_polar_longitudinal_frequency_cm-1": 2459, "lines": [{"frequency_cm-1": 65, "symmetry": "B3g", "relative_intensity": null, "raman_active": true, "kinetic_energy": "O 90%"}, {"frequency_cm-1": 100, "symmetry": "B3u (∥ a)", "relative_intensity": 0, "raman_active": false, "kinetic_energy": "Zn 46%, P 33%, O 16%"}, {"frequency_cm-1": 102, "symmetry": "B2u (∥ b)", "relative_intensity": 1, "raman_active": false, "kinetic_energy": "P 57%, Zn 19%", "motion": "shifts H₂PO₂ groups"}, {"frequency_cm-1": 104, "symmetry": "Au", "relative_intensity": null, "raman_active": false, "kinetic_energy": "O 59%, Zn 38%", "motion": "turns H₂PO₂ groups"}, {"frequency_cm-1": 124, "symmetry": "B3g", "relative_intensity": null, "raman_active": true, "kinetic_energy": "P 68%, H 30%", "motion": "turns H₂PO₂ groups"}, {"frequency_cm-1": 130, "symmetry": "B3u (∥ a)", "relative_intensity": 1, "raman_active": false, "kinetic_energy": "Zn 43%, P 39%"}, {"frequency_cm-1": 134, "symmetry": "Au", "relative_intensity": null, "raman_active": false, "kinetic_energy": "Zn 61%, O 37%"}, {"frequency_cm-1": 135, "symmetry": "B2g", "relative_intensity": null, "raman_active": true, "kinetic_energy": "P 74%, H 17%", "motion": "shifts H₂PO₂ groups"}, {"frequency_cm-1": 153, "symmetry": "Ag", "relative_intensity": null, "raman_active": true, "kinetic_energy": "O 50%, P 47%", "motion": "shifts H₂PO₂ groups"}, {"frequency_cm-1": 160, "symmetry": "B3g", "relative_intensity": null, "raman_active": true, "kinetic_energy": "O 58%, P 38%", "motion": "shifts H₂PO₂ groups"}, {"frequency_cm-1": 162, "symmetry": "B3u (∥ a)", "relative_intensity": 7, "raman_active": false, "kinetic_energy": "Zn 41%, O 37%, P 17%"}, {"frequency_cm-1": 164, "symmetry": "B1g", "relative_intensity": null, "raman_active": true, "kinetic_energy": "O 97%", "motion": "turns H₂PO₂ groups"}, {"frequency_cm-1": 165, "symmetry": "B2u (∥ b)", "relative_intensity": 0, "raman_active": false, "kinetic_energy": "O 81%", "motion": "turns H₂PO₂ groups"}, {"frequency_cm-1": 170, "symmetry": "B2g", "relative_intensity": null, "raman_active": true, "kinetic_energy": "O 54%, P 43%", "motion": "shifts H₂PO₂ groups"}, {"frequency_cm-1": 174, "symmetry": "B1u (∥ c)", "relative_intensity": 1, "raman_active": false, "kinetic_energy": "P 39%, Zn 32%, O 26%", "motion": "shifts H₂PO₂ groups"}, {"frequency_cm-1": 193, "symmetry": "B2u (∥ b)", "relative_intensity": 15, "raman_active": false, "kinetic_energy": "O 74%", "motion": "turns H₂PO₂ groups"}, {"frequency_cm-1": 215, "symmetry": "B3g", "relative_intensity": null, "raman_active": true, "kinetic_energy": "O 79%", "motion": "turns H₂PO₂ groups"}, {"frequency_cm-1": 224, "symmetry": "B1g", "relative_intensity": null, "raman_active": true, "kinetic_energy": "O 95%", "motion": "turns H₂PO₂ groups"}, {"frequency_cm-1": 225, "symmetry": "B1u (∥ c)", "relative_intensity": 3, "raman_active": false, "kinetic_energy": "Zn 85%"}, {"frequency_cm-1": 235, "symmetry": "B2u (∥ b)", "relative_intensity": 8, "raman_active": false, "kinetic_energy": "Zn 35%, O 31%, P 30%", "motion": "shifts H₂PO₂ groups"}, {"frequency_cm-1": 241, "symmetry": "B2g", "relative_intensity": null, "raman_active": true, "kinetic_energy": "O 77%, H 19%", "motion": "turns H₂PO₂ groups"}, {"frequency_cm-1": 247, "symmetry": "Ag", "relative_intensity": null, "raman_active": true, "kinetic_energy": "P 64%, O 32%", "motion": "shifts H₂PO₂ groups"}, {"frequency_cm-1": 262, "symmetry": "B3u (∥ a)", "relative_intensity": 20, "raman_active": false, "kinetic_energy": "O 70%, H 16%", "motion": "stretches Zn–O"}, {"frequency_cm-1": 319, "symmetry": "Au", "relative_intensity": null, "raman_active": false, "kinetic_energy": "O 94%", "motion": "turns H₂PO₂ groups"}, {"frequency_cm-1": 326, "symmetry": "B1u (∥ c)", "relative_intensity": 6, "raman_active": false, "kinetic_energy": "Zn 46%, P 34%, O 17%", "motion": "stretches Zn–O"}, {"frequency_cm-1": 372, "symmetry": "B3u (∥ a)", "relative_intensity": 0, "raman_active": false, "kinetic_energy": "O 64%, Zn 25%", "motion": "turns H₂PO₂ groups"}, {"frequency_cm-1": 373, "symmetry": "B2g", "relative_intensity": null, "raman_active": true, "kinetic_energy": "O 80%", "motion": "turns H₂PO₂ groups"}, {"frequency_cm-1": 463, "symmetry": "Ag", "relative_intensity": null, "raman_active": true, "kinetic_energy": "O 70%, P 27%", "motion": "bends H₂PO₂ groups"}, {"frequency_cm-1": 464, "symmetry": "B1u (∥ c)", "relative_intensity": 11, "raman_active": false, "kinetic_energy": "O 71%, P 24%", "motion": "bends H₂PO₂ groups"}, {"frequency_cm-1": 490, "symmetry": "B1u (∥ c)", "relative_intensity": 18, "raman_active": false, "kinetic_energy": "O 84%", "motion": "bends H₂PO₂ groups"}, {"frequency_cm-1": 499, "symmetry": "Ag", "relative_intensity": null, "raman_active": true, "kinetic_energy": "O 88%", "motion": "bends H₂PO₂ groups"}, {"frequency_cm-1": 786, "symmetry": "B3g", "relative_intensity": null, "raman_active": true, "kinetic_energy": "H 66%, P 22%", "motion": "bends H₂PO₂ groups"}, {"frequency_cm-1": 789, "symmetry": "B2u (∥ b)", "relative_intensity": 14, "raman_active": false, "kinetic_energy": "H 65%, P 23%", "motion": "bends H₂PO₂ groups"}, {"frequency_cm-1": 809, "symmetry": "B3u (∥ a)", "relative_intensity": 20, "raman_active": false, "kinetic_energy": "H 65%, P 20%", "motion": "bends H₂PO₂ groups"}, {"frequency_cm-1": 824, "symmetry": "B2g", "relative_intensity": null, "raman_active": true, "kinetic_energy": "H 63%, P 20%, O 17%", "motion": "bends H₂PO₂ groups"}, {"frequency_cm-1": 908, "symmetry": "B1g", "relative_intensity": null, "raman_active": true, "kinetic_energy": "H 95%", "motion": "bends H₂PO₂ groups"}, {"frequency_cm-1": 908, "symmetry": "Au", "relative_intensity": null, "raman_active": false, "kinetic_energy": "H 95%", "motion": "bends H₂PO₂ groups"}, {"frequency_cm-1": 918, "symmetry": "Au", "relative_intensity": null, "raman_active": false, "kinetic_energy": "H 96%", "motion": "bends H₂PO₂ groups"}, {"frequency_cm-1": 920, "symmetry": "B1g", "relative_intensity": null, "raman_active": true, "kinetic_energy": "H 97%", "motion": "bends H₂PO₂ groups"}, {"frequency_cm-1": 1028, "symmetry": "Ag", "relative_intensity": null, "raman_active": true, "kinetic_energy": "O 79%, P 21%", "motion": "stretches P–O symmetrically"}, {"frequency_cm-1": 1033, "symmetry": "B3g", "relative_intensity": null, "raman_active": true, "kinetic_energy": "H 87%", "motion": "bends H₂PO₂ groups"}, {"frequency_cm-1": 1038, "symmetry": "B2u (∥ b)", "relative_intensity": 12, "raman_active": false, "kinetic_energy": "H 91%", "motion": "bends H₂PO₂ groups"}, {"frequency_cm-1": 1042, "symmetry": "B1u (∥ c)", "relative_intensity": 57, "raman_active": false, "kinetic_energy": "O 80%, P 19%", "motion": "stretches P–O symmetrically"}, {"frequency_cm-1": 1062, "symmetry": "B1u (∥ c)", "relative_intensity": 7, "raman_active": false, "kinetic_energy": "O 74%, P 16%", "motion": "stretches P–O symmetrically"}, {"frequency_cm-1": 1067, "symmetry": "B3u (∥ a)", "relative_intensity": 24, "raman_active": false, "kinetic_energy": "H 87%", "motion": "bends H₂PO₂ groups"}, {"frequency_cm-1": 1072, "symmetry": "Ag", "relative_intensity": null, "raman_active": true, "kinetic_energy": "O 75%", "motion": "stretches P–O symmetrically"}, {"frequency_cm-1": 1074, "symmetry": "B2g", "relative_intensity": null, "raman_active": true, "kinetic_energy": "H 89%", "motion": "bends H₂PO₂ groups"}, {"frequency_cm-1": 1097, "symmetry": "B3g", "relative_intensity": null, "raman_active": true, "kinetic_energy": "O 59%, P 36%", "motion": "stretches P–O antisymmetrically"}, {"frequency_cm-1": 1115, "symmetry": "B2u (∥ b)", "relative_intensity": 100, "raman_active": false, "kinetic_energy": "O 58%, P 41%", "motion": "stretches P–O antisymmetrically"}, {"frequency_cm-1": 1125, "symmetry": "Ag", "relative_intensity": null, "raman_active": true, "kinetic_energy": "H 95%", "motion": "bends H₂PO₂ groups"}, {"frequency_cm-1": 1127, "symmetry": "B1u (∥ c)", "relative_intensity": 21, "raman_active": false, "kinetic_energy": "H 92%", "motion": "bends H₂PO₂ groups"}, {"frequency_cm-1": 1138, "symmetry": "Ag", "relative_intensity": null, "raman_active": true, "kinetic_energy": "H 87%", "motion": "bends H₂PO₂ groups"}, {"frequency_cm-1": 1140, "symmetry": "B1u (∥ c)", "relative_intensity": 0, "raman_active": false, "kinetic_energy": "H 90%", "motion": "bends H₂PO₂ groups"}, {"frequency_cm-1": 1154, "symmetry": "B3u (∥ a)", "relative_intensity": 63, "raman_active": false, "kinetic_energy": "O 61%, P 35%", "motion": "stretches P–O antisymmetrically"}, {"frequency_cm-1": 1165, "symmetry": "B2g", "relative_intensity": null, "raman_active": true, "kinetic_energy": "O 59%, P 40%", "motion": "stretches P–O antisymmetrically"}, {"frequency_cm-1": 2424, "symmetry": "B3g", "relative_intensity": null, "raman_active": true, "kinetic_energy": "H 96%", "motion": "stretches P–H antisymmetrically"}, {"frequency_cm-1": 2427, "symmetry": "B2u (∥ b)", "relative_intensity": 25, "raman_active": false, "kinetic_energy": "H 96%", "motion": "stretches P–H antisymmetrically"}, {"frequency_cm-1": 2428, "symmetry": "Ag", "relative_intensity": null, "raman_active": true, "kinetic_energy": "H 98%", "motion": "stretches P–H symmetrically"}, {"frequency_cm-1": 2432, "symmetry": "B1u (∥ c)", "relative_intensity": 28, "raman_active": false, "kinetic_energy": "H 98%", "motion": "stretches P–H symmetrically"}, {"frequency_cm-1": 2446, "symmetry": "Ag", "relative_intensity": null, "raman_active": true, "kinetic_energy": "H 98%", "motion": "stretches P–H symmetrically"}, {"frequency_cm-1": 2449, "symmetry": "B1u (∥ c)", "relative_intensity": 5, "raman_active": false, "kinetic_energy": "H 98%", "motion": "stretches P–H symmetrically"}, {"frequency_cm-1": 2456, "symmetry": "B3u (∥ a)", "relative_intensity": 12, "raman_active": false, "kinetic_energy": "H 96%", "motion": "stretches P–H antisymmetrically"}, {"frequency_cm-1": 2457, "symmetry": "B2g", "relative_intensity": null, "raman_active": true, "kinetic_energy": "H 96%", "motion": "stretches P–H antisymmetrically"}]}, "structure": {"cell": {"a": 6.372, "b": 5.358, "c": 7.234}, "sites": [["Zn", "2a", 0, 0, 0], ["H", "4j", 0.0736, 0.5, 0.2624], ["H", "4k", 0.25, 0.2074, 0.5], ["P", "2e", 0.25, 0, 0.6196], ["P", "2f", 0.25, 0.5, 0.1456], ["O", "4i", 0.0461, 0, 0.7271], ["O", "4k", 0.25, 0.2612, 0.0318]], "relaxed_in": "r²SCAN+rVV10", "starting_structure": "a calculated one from the Materials Project"}, "ground_state": {"method": "r²SCAN+rVV10", "program": "dft", "energy_above_hull_meV_per_atom": 47, "magnetic_order": "none"}, "notes_on_the_results": {"notes": ["The Born charges, as means over directions and each element's atoms, are 2.43 for Zn, −0.24 for H, 2.43 for P and −1.58 for O. A line's dipole needn't follow from the mean Born charges, since their principal values run from 1.46 to 3.50 for P and from −2.59 to −0.90 for O."]}, "run_times": {"this_property": ["r²SCAN+rVV10 finite-difference Γ-point phonons with their ground state (22 atoms, 48 k-points): 61 s on 16 vCPUs (AMD EPYC).", "r²SCAN DFPT permittivity and Born charges with their ground state (22 atoms, 48 k-points, further k-points of its own for the field's response): 16 s on 16 vCPUs (AMD EPYC).", "Together these used 21 vCPU-minutes."]}}